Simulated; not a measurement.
{"material": "amorphous B₇₀P₃₀ oxide", "nominal_atomic_percent": {"B": 25.0, "O": 64.29, "P": 10.71}, "how_its_cells_were_made": "The learned potential PET-MAD-S 1.6 cooled 6 melts of about 101 atoms (starting temperature 3500 to 3800 K) at 97 to 100 K/ps, with its pressure corrected to DFT's, to 45% of their starting temperature, and then to 300 K in a few ps. VASP, in r²SCAN+rVV10 without spin, then relaxed each glass's atoms and volume at 0 K. Springs kept the hot anions from pairing. So fast a quench leaves more disorder than a real glass has, and the composition may really crystallise or unmix.", "cell": "Number 3 of 6. One cell's values scatter about the glass's.", "atoms_in_the_cell": {"B": 25, "O": 65, "P": 11}, "structure": {"method": "A learned potential's quench, last relaxed in r²SCAN+rVV10 by our DFT code.", "cubic_cell_side_angstrom": 10.624, "positions_angstrom": {"B": [[4.0, 0.28, 4.59], [8.48, 2.08, 2.75], [8.4, 4.51, 3.3], [1.5, 2.13, 7.29], [4.82, 0.95, 2.36], [3.28, 6.87, 10.34], [0.77, 7.43, 5.88], [6.53, 8.73, 2.7], [3.57, 3.98, 7.11], [2.04, 0.51, 9.16], [2.93, 2.33, 5.26], [10.61, 4.17, 7.78], [4.61, 2.3, 8.48], [7.22, 7.83, 0.59], [6.91, 6.48, 3.83], [2.64, 9.33, 10.61], [8.93, 1.32, 8.88], [10.16, 5.77, 4.35], [8.43, 3.18, 7.3], [6.13, 2.83, 3.6], [1.26, 0.46, 0.76], [5.99, 9.58, 4.8], [5.29, 1.09, 10.59], [10.53, 0.81, 2.87], [7.85, 1.14, 0.34]], "O": [[2.34, 6.73, 9.18], [4.65, 0.59, 1.06], [2.47, 3.0, 6.39], [0.25, 10.27, 3.56], [1.23, 1.03, 10.15], [2.99, 5.29, 7.14], [1.97, 9.97, 1.03], [8.86, 2.18, 6.2], [9.29, 4.75, 4.41], [4.84, 10.08, 5.29], [7.14, 3.73, 6.82], [0.59, 8.72, 5.42], [9.29, 4.37, 2.02], [0.51, 1.13, 1.72], [7.51, 5.56, 3.07], [5.38, 4.07, 3.56], [4.5, 1.56, 9.59], [9.58, 1.65, 3.43], [9.09, 8.48, 4.02], [8.1, 1.47, 1.63], [2.2, 1.16, 7.98], [3.18, 2.98, 4.09], [1.16, 4.39, 1.86], [6.78, 8.89, 1.39], [5.71, 4.25, 0.12], [6.81, 5.78, 9.03], [7.76, 7.38, 7.33], [5.49, 1.92, 7.42], [9.33, 4.28, 7.42], [10.62, 6.22, 3.07], [8.3, 2.45, 8.52], [5.73, 1.89, 2.68], [8.91, 0.84, 10.15], [2.26, 3.72, 10.31], [6.23, 7.52, 3.3], [3.29, 8.17, 0.22], [0.63, 5.38, 8.06], [7.7, 3.15, 3.32], [6.11, 2.27, 5.01], [3.17, 1.02, 5.38], [3.54, 3.84, 1.9], [9.14, 6.71, 9.25], [2.81, 5.97, 0.83], [6.96, 6.37, 5.23], [3.96, 0.37, 3.25], [9.4, 10.44, 5.59], [0.65, 1.38, 6.17], [1.65, 7.33, 6.92], [5.23, 7.2, 6.95], [6.43, 9.83, 3.53], [6.63, 1.07, 10.41], [8.68, 7.6, 0.92], [0.64, 3.0, 7.96], [4.57, 6.39, 9.83], [2.68, 9.94, 9.37], [10.55, 6.03, 0.54], [3.32, 5.54, 3.84], [6.78, 8.83, 5.67], [0.1, 6.35, 5.44], [3.88, 3.42, 8.33], [9.65, 0.55, 7.93], [7.19, 8.19, 9.71], [0.15, 8.4, 10.22], [6.52, 6.58, 0.75], [4.72, 3.98, 6.2]], "P": [[5.8, 5.65, 10.37], [7.67, 7.04, 8.83], [6.48, 7.43, 6.28], [9.83, 1.05, 6.47], [1.96, 6.12, 7.87], [5.9, 2.99, 6.35], [10.08, 9.4, 4.57], [9.83, 7.36, 10.58], [3.85, 4.25, 3.43], [2.51, 4.48, 0.89], [10.52, 5.24, 1.88]]}}, "density": {"method": "The volume that VASP's r²SCAN+rVV10 gave after the learned potential's quench.", "known_error": "It was 4% from the measured density (root mean square) in 45 oxide glasses and dense films.", "g_per_cm3": 2.29}, "thermal_conductivity": {"method": "Calculated by the harmonic theory of Allen and Feldman, in r²SCAN+rVV10 without spin, by our plane-wave PAW DFT code. That relaxed the cell's atoms again at its volume, to 0.003 eV/Å, and found its force constants by perturbation theory, at 500 eV and Γ. They were interpolated to 4×4×4 wavevectors, with the long-ranged forces of the Born charges. A mode's diffusivity sums its couplings to the others by the heat flux, and we gave that sum's delta function a Gaussian's standard deviation of 1.9 meV, which is four spacings of the lower half of the modes. The modes have Bose–Einstein statistics, and the structure is frozen at every temperature. Anharmonicity, the long free paths of sound waves, any electrons' heat and a film's interfaces are left out.", "known_error": "It usually reads low, and it failed its check on films. For about 55 bulk oxide glasses at room temperature, it gave a median 0.8 of the measured value, and 0.65 to 1.1 for eight in ten. About a quarter of those were measured as diffusivities, which we multiplied by our own heat capacities. For 19 oxide and nitride films the median was 0.8 too, but that range was 0.5 to 1.6, and it predicted the changes between one laboratory's films no better than assuming none. In–Zn and In–Ga–Zn oxides read 0.45 to 0.75, and no oxide of Hf or Zr could be checked. Other temperatures are nearly unchecked, and the cold values can be much lower still, as Si₃N₄'s was at 100 K.", "at_300_k_w_per_m_k": 0.739, "along_x_y_and_z_at_300_k_w_per_m_k": [0.719, 0.547, 0.952], "by_temperature_w_per_m_k": {"100 K": 0.351, "150 K": 0.483, "200 K": 0.588, "250 K": 0.671, "300 K": 0.739, "400 K": 0.844, "500 K": 0.919, "600 K": 0.972}}, "dielectric_response": {"method": "Perturbation theory in r²SCAN+rVV10 by our DFT code, on a shifted 2×2×2 mesh, with the ions' part from the harmonic modes at Γ. One soft mode can dominate that part in a cell.", "known_error": "These weren't themselves checked against measurements. In 356 oxide cells both constants were a median 2% above those of a method in VASP, whose static constant erred by about 25% against measured oxides. That one was 1.6 to 1.8 times too high for five of nine films with much La or Zr, and only 0.4 to 0.6 of the four highest measured constants, those of Nb₂O₅, SrTa₂O₆, LaLuO₃ and a bismuth borate.", "electronic_dielectric_constant": 2.33, "static_dielectric_constant": 4.3, "mean_born_charges_e": {"B": 2.41, "O": -1.52, "P": 3.49}}, "run_times": ["r²SCAN+rVV10 relaxation, perturbation theory with a field and Allen–Feldman sums in our DFT code (101 atoms): 413 s on 16 vCPUs (AMD EPYC)."]}